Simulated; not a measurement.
{"subject": "Segregation of Al to the coincidence interface of Ru(0001) with Ti(0001)", "series": ["Guests at the coincidence interface of Ru(0001) with Ti(0001), in which the guest changes", "Al at the interfaces of Ru (hcp), in which the other material or the faces that meet changes"], "method": "Plane-wave PAW r²SCAN, at a cutoff of 450 eV, with no spin–orbit coupling, zero-point energy or entropy. The periodic cell has 148 sites and one guest for every 1.01 nm² of the interface, 10.8 Å from its images. Its size is fixed, and its second interface, whose atoms are held, is 12.8 Å away across the Ru. The learned potential PET-MAD proposed forms at the interface from 27 starts. r²SCAN relaxed 8 of those forms, mostly the likeliest to be lowest. The perfect crystal, in a cell of 96 sites, was searched likewise. The starts had the guest both on sites and in holes, and an atom that it replaces goes to the perfect crystal. A guest beside a vacancy wasn't tried, and a large one may lie lower there. Nor was it tried on the sites of the Ti or inside that, where it may lie lower. Relaxations ran to 0.015 eV/Å, looser than the program's default, on 4 k-points with a Gaussian smearing of 0.25 eV. Each energy is a single point on 25 k-points, at a smearing of 0.15 eV, with a search for lower electronic states, extrapolated to no smearing. In those the program solves a few k-points and interpolates to the rest, which isn't its default, and the search's trials take a coarser mesh. The other cells' meshes are about as dense. The other methods are such single points on r²SCAN's lowest structures, scaled to their own volume of Ru: PBEsol (360 eV, lengths × 0.9954) and RPBE (360 eV, lengths × 1.0116). Neighbours are an element's atoms up to 1.25 times as far as its nearest. A Bader charge is left out where the program warned that the basins are ill-defined. A segregation energy is a form's energy less that of the guest's lowest form in the perfect crystal, so a negative one means that the interface binds it. Whether the guest would dissolve or precipitate isn't tested.", "known_errors": "In our tests on 6 cases at interfaces, twice the area moved the lowest segregation energy by 0.04 eV on average (8% of the mean size, and at most 0.11 eV), and the change in the work of separation by 0.07 eV on average (8% of the mean size, and at most 0.18 eV). Harder searches on other potentials found a form over 0.05 eV lower, in the bulk or at the interface, in none of 20 random cases, and on the faces in 4 of 20. None of those tests had a compound wire or SiO2. ", "lab_check": "Too few measurements could be compared to pass or fail our segregation energies at interfaces. Against the only one, a loosely measured enthalpy at Al's interface with Al₂O₃, r²SCAN bound the guest too weakly, by 57% of the measured size.", "clean_interface": {"method": "r²SCAN", "surface_cells_of_wire_and_partner": [16, 13], "angle_between_their_shortest_lattice_vectors_deg": 13.9, "wire_strain_percent": 0, "partner_principal_strains_percent": [2.2, 2.2], "wire_thickness_A": 12.8, "partner_thickness_A": 9.0, "wire_atoms_in_a_full_layer": 16, "wire_atoms_added_at_the_interface": 0, "wires_outer_layers": [{"atoms": 16, "spacing_from_the_partners_first_layer_A": 2.14}], "pairs_across_the_interface": {"Ru-Ti": {"shortest_A": 2.32, "within_3.67_A": {"pairs_per_nm2": 53.3, "mean_A": 2.91}}}, "work_of_separation_J_m2": 5.01, "work_of_parting_one_layer_within_the_wire_J_m2": 4.37, "found_by": "learned potentials' searches over translations and the number of the wire's atoms, with the lowest forms relaxed in r²SCAN. The orientation and termination were chosen, and the interface was kept sharp."}, "in_the_perfect_crystal": [{"form": "in place of Ru", "r²SCAN": {"site_without_the_guest": {"neighbours": "12 Ru at a mean 2.67 Å", "Voronoi_volume_A3": 13.5}, "guest_to_neighbours_A": {"Ru": [2.67, 2.67, 2.67, 2.67, 2.67, 2.67, 2.72, 2.72, 2.72, 2.72, 2.72, 2.72]}, "guest_Voronoi_volume_A3": 13.8, "largest_move_of_the_host_A": 0.03, "guest_Bader_charge_e": 2.05, "guest_Hirshfeld_moment_muB": 0.0}, "PBEsol": {"guest_Hirshfeld_moment_muB": 0.0}, "RPBE": {"guest_Hirshfeld_moment_muB": 0.0}}], "at_the_interface": [{"form": "in place of Ru, 3.2 Å from the plane", "such_places_per_nm2": 2.96, "r²SCAN": {"site_without_the_guest": {"neighbours": "12 Ru at a mean 2.67 Å", "Voronoi_volume_A3": 13.5}, "guest_to_neighbours_A": {"Ru": [2.61, 2.68, 2.68, 2.69, 2.7, 2.7, 2.71, 2.71, 2.71, 2.72, 2.74, 2.75]}, "guest_Voronoi_volume_A3": 13.9, "largest_move_of_the_host_A": 0.13, "guest_Bader_charge_e": 2.03, "guest_Hirshfeld_moment_muB": 0.0}, "PBEsol": {"guest_Hirshfeld_moment_muB": 0.0}, "RPBE": {"guest_Hirshfeld_moment_muB": 0.0}}, {"form": "in place of Ru, 3.2 Å from the plane", "such_places_per_nm2": 2.96, "r²SCAN": {"site_without_the_guest": {"neighbours": "12 Ru at a mean 2.68 Å", "Voronoi_volume_A3": 13.5}, "guest_to_neighbours_A": {"Ru": [2.65, 2.66, 2.68, 2.69, 2.69, 2.7, 2.7, 2.7, 2.72, 2.73, 2.73, 2.76]}, "guest_Voronoi_volume_A3": 13.9, "largest_move_of_the_host_A": 0.09, "guest_Hirshfeld_moment_muB": 0.0}}, {"form": "in place of Ru, 3.2 Å from the plane", "such_places_per_nm2": 2.96, "r²SCAN": {"site_without_the_guest": {"neighbours": "12 Ru at a mean 2.68 Å", "Voronoi_volume_A3": 13.6}, "guest_to_neighbours_A": {"Ru": [2.63, 2.67, 2.68, 2.69, 2.7, 2.72, 2.73, 2.73, 2.73, 2.73, 2.74, 2.74]}, "guest_Voronoi_volume_A3": 14.0, "guest_Bader_charge_e": 2.01, "guest_Hirshfeld_moment_muB": 0.0}}, {"form": "in place of Ru, 3.2 Å from the plane", "such_places_per_nm2": 2.96, "r²SCAN": {"site_without_the_guest": {"neighbours": "12 Ru at a mean 2.67 Å", "Voronoi_volume_A3": 13.5}, "guest_to_neighbours_A": {"Ru": [2.55, 2.62, 2.63, 2.65, 2.69, 2.7, 2.71, 2.71, 2.72, 2.74, 2.77, 2.79]}, "guest_Voronoi_volume_A3": 13.7, "largest_move_of_the_host_A": 0.09, "guest_Bader_charge_e": 2.05, "guest_Hirshfeld_moment_muB": 0.0}}, {"form": "in place of Ru, 1.1 Å from the plane", "such_places_per_nm2": 2.96, "r²SCAN": {"site_without_the_guest": {"neighbours": "3 Ti at a mean 2.77 Å and 9 Ru at a mean 2.69 Å", "Voronoi_volume_A3": 13.9}, "guest_to_neighbours_A": {"Ru": [2.59, 2.61, 2.64, 2.64, 2.69, 2.7, 2.74, 2.76, 2.81], "Ti": [2.79, 2.81, 2.96]}, "guest_Voronoi_volume_A3": 14.3, "guest_Hirshfeld_moment_muB": 0.0}}, {"form": "in place of Ru, 3.2 Å from the plane", "such_places_per_nm2": 2.96, "r²SCAN": {"site_without_the_guest": {"neighbours": "12 Ru at a mean 2.67 Å", "Voronoi_volume_A3": 13.5}, "guest_to_neighbours_A": {"Ru": [2.66, 2.68, 2.68, 2.69, 2.69, 2.7, 2.7, 2.7, 2.7, 2.72, 2.73, 2.76]}, "guest_Voronoi_volume_A3": 13.9, "largest_move_of_the_host_A": 0.1, "guest_Bader_charge_e": 2.02, "guest_Hirshfeld_moment_muB": 0.0}}, {"form": "in place of Ru, 3.3 Å from the plane (the tightest site)", "such_places_per_nm2": 0.99, "r²SCAN": {"site_without_the_guest": {"neighbours": "12 Ru at a mean 2.66 Å", "Voronoi_volume_A3": 13.4}, "guest_to_neighbours_A": {"Ru": [2.61, 2.61, 2.61, 2.63, 2.63, 2.64, 2.71, 2.71, 2.71, 2.74, 2.75, 2.75]}, "guest_Voronoi_volume_A3": 13.5, "largest_move_of_the_host_A": 0.08, "guest_Hirshfeld_moment_muB": 0.0}}, {"form": "in place of Ru, 1.1 Å from the plane (the roomiest site)", "such_places_per_nm2": 2.96, "r²SCAN": {"site_without_the_guest": {"neighbours": "1 Ti at a mean 2.32 Å and 9 Ru at a mean 2.68 Å", "Voronoi_volume_A3": 14.0}, "guest_to_neighbours_A": {"Ru": [2.47, 2.53, 2.56, 2.67, 2.7, 2.71, 2.71, 2.72, 2.79], "Ti": [2.58]}, "guest_Voronoi_volume_A3": 14.1, "largest_move_of_the_host_A": 0.16, "guest_Hirshfeld_moment_muB": 0.0}}], "cohesion": {"method": "The cell is parted between its two materials by 13 Å of vacuum, with a dipole correction, and relaxed. The change in the work of separation is the guest's energy on the faces less that in its lowest form at the interface (Rice and Wang's measure), so a positive one strengthens it and a negative one embrittles it. This is ideal brittle parting, with no plasticity, and it matters only as far as the guest gathers there. r²SCAN relaxed 6 of the potential's forms on the faces. The two materials stay joined at the cell's second interface.", "lab_check": "This sort missed its lab check, of the sign of a guest's effect on adhesion. With the guest in the lowest form that counted on either face, r²SCAN (in some cases r²SCAN+rVV10) had the right sign in 12 of 13 cases where it lowers a measured adhesion, and in 6 of 11 where it raises one (3 of 11 before we found values on oxides' faces unsound, and stopped counting them). With the guest kept on the wire's face those were 9 of 13 and 9 of 11. Most of the measurements are loose, and a bare face can be far more reactive than a real one.", "doubts": ["Some of these results are doubtful; see the notes after them."], "with_the_guest_on_the_face_of_the_wire": {"form": "in place of Ru, in the outermost plane of the face of Ru", "r²SCAN": {"site_without_the_guest": {"neighbours": "9 Ru at a mean 2.66 Å"}, "guest_to_neighbours_A": {"Ru": [2.71, 2.71, 2.72, 2.75, 2.75, 2.75, 2.75, 2.75, 2.75]}, "largest_move_of_the_host_A": 0.04, "guest_Bader_charge_e": 1.5, "guest_Hirshfeld_moment_muB": 0.0, "change_in_work_function_eV": -0.04, "segregation_energy_eV": -1.08}, "PBEsol": {"guest_Hirshfeld_moment_muB": 0.0}, "RPBE": {"guest_Hirshfeld_moment_muB": 0.0}, "change_in_work_of_separation_eV_per_guest": {"r²SCAN": -0.73, "PBEsol": -0.81, "RPBE": -0.63}, "at_this_coverage": {"r²SCAN": {"J_m2": -0.12, "percent_of_the_clean_work": -2.3}}, "agreement": "The methods agree on the sign. In r²SCAN, PBEsol and RPBE it lowers the work of separation of the interface. They span 0.18 eV, or 22% of the largest."}, "with_the_guest_on_the_face_of_the_other_material": {"form": "added, 1.8 Å beyond the outermost plane of the face of Ti", "r²SCAN": {"guest_to_neighbours_A": {"Ti": [2.45, 2.88, 2.96]}, "largest_move_of_the_host_A": 0.52, "guest_Hirshfeld_moment_muB": 0.21, "change_in_work_function_eV": 0.13, "segregation_energy_eV": 0.77}, "PBEsol": {"guest_Hirshfeld_moment_muB": 0.02}, "RPBE": {"guest_Hirshfeld_moment_muB": 0.08}, "change_in_work_of_separation_eV_per_guest": {"r²SCAN": 1.12}, "at_this_coverage": {"r²SCAN": {"J_m2": 0.18, "percent_of_the_clean_work": 3.5}}}, "notes_on_the_results": {"doubts": ["In r²SCAN, PBEsol and RPBE, on the faces, the cell without the guest is magnetic, and the guest can change its moments.", "The clean Ru parts more easily within itself, so this isn't where the joint would break, and its own atoms may also gain by staying on the other face."]}}, "structure": {"about": "The lowest form at the interface, relaxed in r²SCAN, in Å, from the guest outwards. The interface is normal to z.", "cell": [[10.817, 0.0, 0.0], [-5.408, 9.368, 0.0], [-5.408, 3.123, 21.861]], "atoms": "Al 0.00 0.00 0.00; Ru 1.31 0.70 2.15; Ru -1.33 0.76 -2.20; Ru 0.03 -1.57 -2.17; Ru -1.32 2.34 -0.07; Ru -2.70 -0.03 -0.03; Ru 1.39 0.76 -2.19; Ru -0.06 -1.53 2.23; Ru -1.34 -2.35 -0.01; Ru 1.38 -2.34 -0.02; Ru 1.40 2.33 -0.07; Ru 2.74 -0.02 -0.03; Ru -1.49 0.83 2.16; Ru 0.05 3.02 2.04; Ru -2.67 -1.58 -2.14; Ru 0.04 3.10 -2.17; Ru 2.73 -1.57 -2.14; Ru -2.75 -1.58 2.14; Ru 2.77 -1.56 2.14; Ru 0.04 -0.01 -4.28; Ti -0.67 0.54 4.27; Ru -2.62 3.21 2.04; Ru -4.03 0.76 -2.14; Ru 1.42 -3.85 2.13; Ru 2.76 3.06 2.14; Ru -2.67 3.12 -2.17; Ru -1.33 -3.93 2.10; Ru 4.07 0.74 2.12; Ru -4.02 2.35 -0.05; Ru -1.32 -3.91 -2.15; Ru 0.04 4.65 -0.06; Ru 1.38 -3.90 -2.15; Ru 2.75 3.11 -2.15; Ru 0.04 -4.68 -0.02; Ru 4.09 0.77 -2.15; Ru -4.11 0.82 2.11; Ti 1.29 -1.60 4.24; Ru 4.09 -2.35 -0.04; Ti 2.07 1.44 4.24; Ru -1.31 -2.35 -4.29; Ru -2.67 -0.01 -4.31; Ru -1.32 2.33 -4.31; Ru 1.38 2.33 -4.32; Ru 1.40 -2.36 -4.30; Ti -1.63 -2.29 4.26; Ru 2.74 -0.02 -4.31; Ru -5.39 -0.01 -0.03; Ru 2.74 -4.66 -0.07; Ti -3.66 -0.16 4.26; Ti -0.07 3.67 4.26; Ti -3.06 2.64 4.25; Ru 5.41 -1.55 2.14; Ti 4.14 -0.82 4.32; Ru 4.10 -3.91 -2.16; Ru 5.44 -1.57 -2.15; Ru 4.16 -3.90 2.11; Ru -4.02 2.32 -4.30; Ru 0.04 -4.71 -4.28; Ru 4.09 2.32 -4.30; Ru 4.09 -2.35 -4.30; Ti 3.19 -3.76 4.26; Ru -5.33 3.16 2.15; Ru -5.38 3.11 -2.14; Ru 0.06 -1.56 -6.39; Ru -1.29 0.76 -6.43; Ru 1.40 0.79 -6.43; Ti 0.84 0.12 6.58; Ti -2.11 -0.57 6.56; Ru 5.44 -0.01 -4.30; Ru 2.74 -4.70 -4.31; Ti -1.30 2.31 6.54; Ru -2.65 -1.57 -6.39; Ti -0.02 -2.74 6.55; Ru -6.71 2.34 -0.02; Ru 0.03 3.12 -6.42; Ru 2.74 -1.58 -6.41; Ru 6.78 -2.37 -0.02; Ti 1.61 3.03 6.54; Ti 2.89 -2.04 6.59; Ti -5.94 2.03 4.25; Ru -1.31 -3.92 -6.38; Ti 3.68 0.87 6.59; Ru -4.01 0.75 -6.43; Ru -2.68 3.09 -6.43; Ru 2.73 3.13 -6.40; Ru 1.38 -3.94 -6.40; Ru 4.09 0.77 -6.42; Ti -2.96 -3.45 6.54; Ti -4.24 1.57 6.57; Ti 6.21 -2.88 4.24; Ru 6.80 -3.92 -2.14; Ru 6.80 -3.99 2.14; Ti -5.08 4.90 4.25; Ru 5.43 -4.69 -4.30; Ru 6.80 -2.35 -4.29; Ti -5.01 -1.27 6.59; Ti -0.44 5.24 6.57; Ru 4.07 -3.92 -6.42; Ru 5.45 -1.58 -6.41; Ru 0.11 -0.02 -8.59; Ti -3.37 4.44 6.54; Ti -0.86 0.63 8.82; Ru -5.37 3.08 -6.39; Ru -1.21 -2.39 -8.50; Ru -1.31 2.32 -8.55; Ru -2.59 -0.04 -8.60; Ru 1.44 -2.42 -8.56; Ru 2.77 -0.04 -8.58; Ru 1.38 2.40 -8.60; Ti 1.21 -1.53 8.87; Ti 1.99 1.39 8.84; Ti -1.71 -2.24 8.87; Ru -8.07 4.66 -0.03; Ti -0.06 3.54 8.82; Ti -3.75 -0.07 8.85; Ti -2.99 2.78 8.83; Ru 4.02 2.32 -8.56; Ru -0.03 -4.78 -8.50; Ru -4.05 2.27 -8.59; Ru 4.10 -2.33 -8.58; Ti -6.29 3.75 6.55; Ti 4.11 -0.81 8.89; Ti -7.95 4.30 4.25; Ru 6.78 -3.90 -6.39; Ru 5.42 -0.03 -8.58; Ru 2.69 -4.75 -8.60; Ru 8.14 -4.69 -4.28; Ti -4.63 -2.95 8.87; Ti -2.15 5.62 8.84; Ti -0.96 0.67 -10.70; Ti -5.89 2.07 8.87; Ti 1.09 -1.46 -10.71; Ti 2.01 1.27 -10.69; Ti -1.90 -2.19 -10.71; Ru 5.42 -4.64 -8.59; Ru 6.83 -2.29 -8.56; Ti -5.04 4.95 8.87; Ti -2.92 2.85 -10.70; Ti 0.48 -4.28 -10.71; Ti 4.10 -0.80 -10.77; Ti 3.35 -3.64 -10.69; Ti 5.03 2.14 -10.71; Ru 8.12 -4.60 -8.50; Ti -7.97 4.24 8.87; Ti 6.93 -0.02 -10.69; Ti 6.17 -3.07 -10.71; Ti 5.36 -5.91 -10.70; Ti 8.30 -5.30 -10.71"}, "run_times": ["relaxations with the learned potential PET-MAD, which propose the guest's sites, 3 runs (96 to 148 atoms): 118 to 137 s each on 16 vCPUs (AMD EPYC).", "r²SCAN relaxation, 13 runs (96 to 148 atoms): 79 to 1,257 s each on 8 vCPUs (AMD EPYC, Intel Xeon).", "r²SCAN single point, with a search for lower electronic states, in the DFT code, 2 runs (96 atoms): 659 to 691 s each on 8 vCPUs (AMD EPYC).", "PBEsol stresses of the perfect crystal, for its lattice, in the DFT code (2 atoms): 13 s on 16 vCPUs (AMD EPYC).", "PBEsol single point, with a search for lower electronic states, in the DFT code, 2 runs (96 atoms): 295 to 441 s each on 8 vCPUs (AMD EPYC).", "RPBE stresses of the perfect crystal, for its lattice, in the DFT code (2 atoms): 13 s on 16 vCPUs (AMD EPYC).", "RPBE single point, with a search for lower electronic states, in the DFT code, 2 runs (96 atoms): 255 to 530 s each on 8 vCPUs (AMD EPYC).", "r²SCAN single point, with a search for lower electronic states, in the DFT code, 9 runs (148 atoms): 1,092 to 2,951 s each on 16 vCPUs (AMD EPYC, Intel Xeon).", "PBEsol single point, with a search for lower electronic states, in the DFT code, 4 runs (148 to 149 atoms): 32 to 43 s each on one H100.", "PBEsol single point, with a search for lower electronic states, in the DFT code (148 atoms): 884 s on 16 vCPUs (Intel Xeon).", "RPBE single point, with a search for lower electronic states, in the DFT code, 4 runs (148 to 149 atoms): 29 to 38 s each on one H100.", "RPBE single point, with a search for lower electronic states, in the DFT code (148 atoms): 2,495 s on 16 vCPUs (Intel Xeon).", "r²SCAN relaxation (148 atoms): 23 s on one H200.", "r²SCAN relaxation, 11 runs (148 to 149 atoms): 30 to 100 s each on one H100.", "r²SCAN single point, with a search for lower electronic states, in the DFT code (148 atoms): 45 s on one H200.", "r²SCAN single point, with a search for lower electronic states, in the DFT code, 3 runs (148 to 149 atoms): 53 to 221 s each on one H100.", "PBEsol single point, with a search for lower electronic states, in the DFT code (148 atoms): 1,338 s on 32 vCPUs (Intel Xeon).", "RPBE single point, with a search for lower electronic states, in the DFT code (148 atoms): 886 s on 32 vCPUs (Intel Xeon)."]}